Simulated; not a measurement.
{"property": "core-level binding energies and their shifts (XPS)", "molecule": "Ru(EtCp)(dmpd)", "molecule_name": "(2,4-dimethylpentadienyl)(ethylcyclopentadienyl)ruthenium", "structure_from": "One conformer of a single free molecule, which r²SCAN+rVV10 in our DFT code relaxed from the learned potential OrbMol's. Some such vapours are largely dimers, and some of these compounds may never have been made.", "series": ["Core levels of compounds of Ru, as free molecules, changing the ligands"], "definition": "A binding energy is the energy that takes one electron out of that atom's core shell, with the other electrons relaxed and the nuclei held, as in the main line of an X-ray photoelectron spectrum (XPS). It counts from the vacuum level. A shift is this line less the other, so that a positive one is a higher binding energy. Its initial-state part is the change in the depth of the shell's Kohn–Sham level without a hole, and its final-state part is the rest, which is negative where the hole is better screened. Satellites, multiplets and vibrations are left out.", "method": "Plane-wave PAW DFT in VASP 6.6.1, in r²SCAN, HSE06, RPBE and PBEsol, all on that one structure, with a cutoff of 450 eV, real-space projectors, Gaussian smearing of 0.05 eV and a cube 19 Å wide, with the Coulomb kernel cut off. The PAW files are Ru, C and H. Each energy is the difference of two self-consistent total energies, with and without the hole (ΔSCF). The hole is spherical and has no spin, and the rest of the core is frozen. The runs have no spin. The electron leaves the molecule. With a hole the bands' fillings are held, with few or no empty bands, so VASP's warnings of too few bands and of their order are expected. The energy is minimised until a step gains under 3 meV, or for at most 40 steps (twice, if those still gain over 30), in PBEsol from the ground state's orbitals, and then in each other functional from the last one's. That aims at the state which grows out of the ground state, though where the hole pulls an empty level down, electrons can drift into it. Charges are Bader's, from critic2, and count the hole's own. They're only a rough guide to a shift, since a hole makes its atom's basin swell, and the border between two atoms of one element moves easily.", "scale": "The calculation gives only differences, so each functional is made to match one measured line of each element, which no shift depends on: Ru 3d5/2 at 280 eV from the Fermi level in ruthenium (as given by the X-Ray Data Booklet), with HSE06 made to match r²SCAN on RuCp2 gas instead; C 1s at 290.84 eV in CH4 gas (as given by Wang and Chong, 2025). ", "known_errors": "Our lab check was on free molecules. r²SCAN missed 90 measured shifts between two gases or two atoms of one by 0.14 eV on average, or 7% of their mean size (HSE06 by 0.16 eV, RPBE by 0.21 eV and PBEsol by 0.17 eV), and by 0.8 at most, and had the right sign in 86 of the 86 of 0.2 eV or more. That met our own marks. It didn't cover all of this molecule's elements. A transition metal's own line in a compound is less sure: r²SCAN missed 6 measured shifts of Ti, Cr, Fe and Co between gases by 0.45 eV on average, or 18% (HSE06 by 0.30 eV). The scale of Ru is set in a metallic crystal, and carries over to other materials less well. On such scales r²SCAN's binding energies of gases were off from measurements by -0.1 to +0.1 eV for Sn, -1.2 to -0.3 eV for Ti, -1.1 to -0.3 eV for Cr, +0.3 to +0.4 eV for Fe and +0.2 to +0.9 eV for Co (at most 0.3%), and no other element was tested. A distance between such a line and another element's has that error too, and shifts between like compounds should be surer. On the molecules by which we chose the PAW files, r²SCAN's shifts differed on average from those of all-electron PySCF, whose whole core relaxes, by 0.34 eV for Ru (5%; 3 molecules; 0.07 eV in the final-state part alone) and 0.05 eV for C (1%; 10 molecules; 0.03 eV in the final-state part alone). A line also depends on its structure: bonds 0.02 Å shorter moved one molecule's Hf 4f by 0.22 eV.", "lines": [{"line": "Ru 3d5/2", "atom": "Ru1", "which_is": "Ru bonded to 10 C", "atoms_like_it_with_itself": 1, "bond_lengths_ang": {"C": "2.15 to 2.23"}, "binding_energy_eV": {"r²SCAN": 285.61, "HSE06": 285.62, "RPBE": 285.5, "PBEsol": 285.53}, "shifts": [{"from": "free RuCp2's Ru bonded to 10 C", "eV": {"r²SCAN": -0.15, "HSE06": -0.15, "RPBE": -0.16, "PBEsol": -0.18}, "initial-state_part_in_r²SCAN_eV": 0.15, "final-state_part_in_r²SCAN_eV": -0.3}], "in_r²SCAN": {"bader_charge_without_and_with_the_hole_e": [0.66, 0.38]}}, {"line": "C 1s", "atom": "C2", "which_is": "C bonded to H, 2 C and Ru", "atoms_like_it_with_itself": 2, "bond_lengths_ang": {"H": [1.08], "C": [1.43, 1.43], "Ru": [2.22]}, "binding_energy_eV": {"r²SCAN": 289.78, "HSE06": 289.86, "RPBE": 289.72, "PBEsol": 289.91}, "shifts": [{"from": "free CH4's C bonded to 4 H", "eV": {"r²SCAN": -1.06, "HSE06": -0.98, "RPBE": -1.12, "PBEsol": -0.93}, "initial-state_part_in_r²SCAN_eV": 0.82, "final-state_part_in_r²SCAN_eV": -1.88}], "in_r²SCAN": {"bader_charge_without_and_with_the_hole_e": [-0.15, -1.23]}}, {"line": "C 1s", "atom": "C3", "which_is": "C bonded to 3 C and Ru", "atoms_like_it_with_itself": 1, "bond_lengths_ang": {"C": [1.42, 1.43, 1.5], "Ru": [2.23]}, "binding_energy_eV": {"r²SCAN": 290.13, "HSE06": 290.22, "RPBE": 290.06, "PBEsol": 290.29}, "shifts": [{"from": "free CH4's C bonded to 4 H", "eV": {"r²SCAN": -0.71, "HSE06": -0.62, "RPBE": -0.78, "PBEsol": -0.55}, "initial-state_part_in_r²SCAN_eV": 1.19, "final-state_part_in_r²SCAN_eV": -1.9}], "in_r²SCAN": {"bader_charge_without_and_with_the_hole_e": [-0.11, -1.21]}}, {"line": "C 1s", "atom": "C4", "which_is": "C bonded to 2 H and 2 C", "atoms_like_it_with_itself": 1, "bond_lengths_ang": {"H": [1.09, 1.1], "C": [1.5, 1.52]}, "binding_energy_eV": {"r²SCAN": 290.51, "HSE06": 290.52, "RPBE": 290.43, "PBEsol": 290.55}, "shifts": [{"from": "free CH4's C bonded to 4 H", "eV": {"r²SCAN": -0.33, "HSE06": -0.32, "RPBE": -0.41, "PBEsol": -0.29}, "initial-state_part_in_r²SCAN_eV": 0.74, "final-state_part_in_r²SCAN_eV": -1.07}], "in_r²SCAN": {"bader_charge_without_and_with_the_hole_e": [0.06, -1.1]}}, {"line": "C 1s", "atom": "C5", "which_is": "C bonded to 3 H and C", "atoms_like_it_with_itself": 1, "bond_lengths_ang": {"H": [1.09, 1.09, 1.09], "C": [1.52]}, "binding_energy_eV": {"r²SCAN": 290.23, "HSE06": 290.23, "RPBE": 290.18, "PBEsol": 290.24}, "shifts": [{"from": "free CH4's C bonded to 4 H", "eV": {"r²SCAN": -0.61, "HSE06": -0.61, "RPBE": -0.66, "PBEsol": -0.6}, "initial-state_part_in_r²SCAN_eV": 0.2, "final-state_part_in_r²SCAN_eV": -0.81}], "in_r²SCAN": {"bader_charge_without_and_with_the_hole_e": [0.06, -1.11]}}, {"line": "C 1s", "atom": "C6", "which_is": "C bonded to H, 2 C and Ru", "atoms_like_it_with_itself": 2, "bond_lengths_ang": {"H": [1.08], "C": [1.43, 1.43], "Ru": [2.19]}, "binding_energy_eV": {"r²SCAN": 289.85, "HSE06": 289.93, "RPBE": 289.78, "PBEsol": 289.98}, "shifts": [{"from": "free CH4's C bonded to 4 H", "eV": {"r²SCAN": -0.99, "HSE06": -0.91, "RPBE": -1.06, "PBEsol": -0.86}, "initial-state_part_in_r²SCAN_eV": 0.86, "final-state_part_in_r²SCAN_eV": -1.85}], "in_r²SCAN": {"bader_charge_without_and_with_the_hole_e": [-0.06, -1.22], "range_of_the_like_atoms'_initial-state_shifts_from_this_one_eV": [0.0, 0.09]}}, {"line": "C 1s", "atom": "C7", "which_is": "C bonded to 2 H, C and Ru", "atoms_like_it_with_itself": 2, "bond_lengths_ang": {"H": [1.08, 1.09], "C": [1.43], "Ru": [2.16]}, "binding_energy_eV": {"r²SCAN": 289.03, "HSE06": 289.07, "RPBE": 289.0, "PBEsol": 289.18}, "shifts": [{"from": "free CH4's C bonded to 4 H", "eV": {"r²SCAN": -1.81, "HSE06": -1.77, "RPBE": -1.84, "PBEsol": -1.66}, "initial-state_part_in_r²SCAN_eV": 0.1, "final-state_part_in_r²SCAN_eV": -1.91}], "in_r²SCAN": {"bader_charge_without_and_with_the_hole_e": [-0.09, -1.17]}}, {"line": "C 1s", "atom": "C8", "which_is": "C bonded to 3 C and Ru", "atoms_like_it_with_itself": 2, "bond_lengths_ang": {"C": [1.43, 1.43, 1.5], "Ru": [2.15]}, "binding_energy_eV": {"r²SCAN": 290.2, "HSE06": 290.31, "RPBE": 290.11, "PBEsol": 290.35}, "shifts": [{"from": "free CH4's C bonded to 4 H", "eV": {"r²SCAN": -0.64, "HSE06": -0.53, "RPBE": -0.73, "PBEsol": -0.49}, "initial-state_part_in_r²SCAN_eV": 1.23, "final-state_part_in_r²SCAN_eV": -1.87}], "in_r²SCAN": {"bader_charge_without_and_with_the_hole_e": [-0.09, -1.19]}}, {"line": "C 1s", "atom": "C9", "which_is": "C bonded to 3 H and C", "atoms_like_it_with_itself": 2, "bond_lengths_ang": {"H": [1.09, 1.09, 1.09], "C": [1.5]}, "binding_energy_eV": {"r²SCAN": 290.26, "HSE06": 290.29, "RPBE": 290.19, "PBEsol": 290.27}, "shifts": [{"from": "free CH4's C bonded to 4 H", "eV": {"r²SCAN": -0.58, "HSE06": -0.55, "RPBE": -0.65, "PBEsol": -0.57}, "initial-state_part_in_r²SCAN_eV": 0.37, "final-state_part_in_r²SCAN_eV": -0.95}], "in_r²SCAN": {"bader_charge_without_and_with_the_hole_e": [0.14, -1.1]}}, {"line": "C 1s", "atom": "C10", "which_is": "C bonded to H, 2 C and Ru", "atoms_like_it_with_itself": 1, "bond_lengths_ang": {"H": [1.09], "C": [1.43, 1.43], "Ru": [2.18]}, "binding_energy_eV": {"r²SCAN": 289.97, "HSE06": 290.06, "RPBE": 289.9, "PBEsol": 290.09}, "shifts": [{"from": "free CH4's C bonded to 4 H", "eV": {"r²SCAN": -0.87, "HSE06": -0.78, "RPBE": -0.94, "PBEsol": -0.75}, "initial-state_part_in_r²SCAN_eV": 0.99, "final-state_part_in_r²SCAN_eV": -1.86}], "in_r²SCAN": {"bader_charge_without_and_with_the_hole_e": [-0.19, -1.21]}}], "agreement_of_the_functionals": {"shifts_whose_sign_they_agree_on": 10, "shifts_whose_sign_they_disagree_on": 0, "their_mean_span": "0.15 eV, or 20% of the shifts' mean size"}, "structure": {"about": "In Å. The atoms with lines are numbered.", "atoms": ["Ru1 0.00 0.00 0.00", "C2 -1.25 1.39 1.19", "C3 -2.11 0.65 0.32", "C4 -3.01 1.24 -0.72", "C5 -3.32 0.30 -1.89", "C6 -1.04 -0.83 1.74", "C7 0.80 -1.72 -1.04", "C8 1.81 -1.14 -0.22", "C9 2.47 -1.93 0.88", "C10 2.14 0.25 -0.33", "C -1.97 -0.72 0.66", "C -0.59 0.48 2.07", "H -2.49 -1.55 0.18", "H -3.95 1.54 -0.24", "H -2.56 2.16 -1.10", "H -3.86 -0.58 -1.55", "H -2.39 -0.03 -2.36", "H -3.94 0.80 -2.63", "H -1.13 2.47 1.18", "H 0.10 0.74 2.86", "H -0.74 -1.75 2.23", "C 0.35 0.85 -1.96", "C 1.40 1.23 -1.07", "C 1.67 2.68 -0.77", "H -0.28 1.67 -2.29", "H 0.50 0.10 -2.72", "H 0.76 3.27 -0.91", "H 2.42 3.07 -1.47", "H 2.04 2.83 0.24", "H 2.85 0.64 0.40", "H 2.75 -1.30 1.72", "H 3.37 -2.42 0.50", "H 1.79 -2.71 1.24", "H 0.79 -1.60 -2.11", "H 0.47 -2.71 -0.72"]}, "run_times": ["the ground state of a molecule in VASP, in PBEsol and then RPBE and then r²SCAN and then HSE06 (35 atoms): 339 s on 16 vCPUs (AMD EPYC).", "a core hole of a molecule in VASP, in PBEsol and then RPBE and then r²SCAN and then HSE06, 10 runs (35 atoms): 255 to 568 s each on 16 vCPUs (AMD EPYC, Intel Xeon)."]}